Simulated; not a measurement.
{"fragment": "OH", "formula": "HO", "covered_by": "CO*, 4 in the cell, or 3.9 a nm²", "face": "Ir(111)", "about": "Part of a network of reactions for the thermal atomic layer deposition of Ir on itself. The slab was cut from the crystal at rev-vdW-DF2's lattice (a = 3.859 Å), and is 11.1 Å thick, with its lowest 67% of atoms held. In rev-vdW-DF2's tests of this slab with Cl, CO and an adatom, a finer k-mesh than the energies' moved an energy of adsorption by up to 0.02 eV (1.0%), a wider cell (where the site was the same) by 0.05 eV (2.3%), and more held layers by 0.06 eV (2.9%), where the percentages are of those energies' mean size.", "method": "Plane-wave PAW DFT in our DFT code. rev-vdW-DF2 made the structures and vibrations, from starts that learned potentials proposed, and r²SCAN+rVV10, optB88-vdW and RPBE are single points on those structures. optB88-vdW is close kin to rev-vdW-DF2, so their agreement shows little. RPBE has no dispersion, so it binds large fragments too weakly, to the slab and to each other. A star marks what is adsorbed. Energies are electronic, with no zero-point energy unless they say so. PET-MAD ran with D3 dispersion. The slab is Ir96, with its lowest 64 atoms held, in a cell of 1.03 nm² by 27.5 Å, with a dipole correction. Its k-mesh is 2×2 shifted for structures and 3×3 shifted for energies, which are extrapolated from a Gaussian smearing of 0.2 eV. Each energy had a search for lower electronic states. rev-vdW-DF2's also tested for a magnet, and the other methods have spin only where it found one. In a bond or a structure the slab's atoms are marked (s) and the layer's (l), and z is from the slab's highest atom under the layer alone. Atoms count as bonded within 1.22 times the sum of their covalent radii plus 0.1 Å, and hollows of different stacking aren't told apart. Wavenumbers are with the slab held still, so by the reduced mass the stretch of a bond to one of its atoms is too low, by up to about half where that atom is much the lighter. The layer is held still too, so the stretch of a heavy atom's bond to one of its light atoms can be several times too low. The layer's copies are spectators, and whatever the equation names is added to them. Every structure has that same count, which stay whole on the slab but are arranged anew, and its energy is taken against the layer alone, as its own search arranged it, which needn't be the lowest way. What is added can squeeze the spectators into the rest of a small cell, which can cost more than on a wide face at this coverage. Only a metal atom that is added, bare or in a complex, may bond to spectators, and not if one of its ligands is their like. Any other bond to one counts as another species, and so as another step. Whether such a layer would form, or last at a process's temperature, isn't tested here.", "the_layer_alone_in_rev-vdW-DF2": {"copies_by_their_bonds": {"C to 1 Ir": 4}}, "known_errors": ["Against 9 binding energies of H, O and small molecules on Ru, Rh and Ir, derived from measurements, the mean absolute error was 0.33 eV (29% of the mean size) in rev-vdW-DF2, 0.49 (43%) in r²SCAN+rVV10, 0.33 (29%) in optB88-vdW and 0.29 (25%) in RPBE. In rev-vdW-DF2, all of them were too strong. RPBE's error is mostly that of NH₃ and two alkanes, which it binds too weakly or not at all. In rev-vdW-DF2, 7 differences between them of over 0.2 eV (0.61 on average) were 25% off, and 100% had the right sign. So rev-vdW-DF2 missed our pass mark (0.2 eV and 25%, with differences under 50% off and 85% right in sign). Trends between faces are barely tested. No measured case had a halogen, a precursor or a large ligand, or was on Mo or a compound.", "That check is of clean faces. Among spectators only two values were checked, water's binding among O on Ru and CO's barrier to burning among O on Rh (with 0.44 of a layer, against the measured 0.5), and the mean absolute error was 0.18 eV (20% of the mean size) in rev-vdW-DF2, 0.33 (37%) in r²SCAN+rVV10, 0.18 (21%) in optB88-vdW and 0.27 (30%) in RPBE. These are too few for a pass.", "A lower arrangement may exist. A fragment that is no step's reactant has seldom had such a start.", "Of 161 random states and tops on covered faces, a search twice as long from another seed found one lower by over 0.1 eV for 29 (18%), by 1.12 eV at most, and only a higher one for 25. It found one for 1 of the 2 that had none.", "In 14 random cases with no spin in the narrower cells, VASP's r²SCAN+rVV10 gave the saddles' heights over their two ends within 0.008 eV of this program's on average (1.0% of their mean size), and 0.04 eV at worst."], "search": "The learned potential PET-MAD relaxed 72 starts, and then 32 changes to the lowest. Another learned potential relaxed the lowest again. DFT relaxed 5 of the proposed structures.", "reaction": "H2O(g) → OH* + 0.5 H2(g)", "its_energy_eV": {"covered": {"rev-vdW-DF2": 0.27, "r²SCAN+rVV10": 0.13, "optB88-vdW": 0.24, "RPBE": 0.79, "range": "0.66 eV, 185% of their mean size (0.14 eV without RPBE)", "signs": "agree"}, "clean": {"rev-vdW-DF2": 0.2, "r²SCAN+rVV10": 0.1, "optB88-vdW": 0.18, "RPBE": 0.67}}, "rise_from_the_clean_face_eV": {"rev-vdW-DF2": 0.07, "r²SCAN+rVV10": 0.04, "optB88-vdW": 0.07, "RPBE": 0.12, "range": "0.08 eV, of values near zero (0.03 eV without RPBE)", "signs": "agree"}, "in_rev-vdW-DF2": {"bonded": "O to 2 Ir", "bonded_on_the_clean_face": "O to 2 Ir", "bonds_to_the_slab_Å": {"O1–Ir(s)": [2.17, 2.17]}, "own_bonds_Å": {"O1–H2": 0.98}, "bader_charge_e": -0.4, "bader_charges_e": {"O1": -0.95, "H2": 0.55}, "work_function_eV": {"the_layer_alone": 5.99, "with_it": 5.9}, "wavenumbers_cm-1": "179 205 397 687 752 3526", "to_the_nearest_spectators_Å": ["H2–C(l) 3.15", "H2–C(l) 3.16", "O1–C(l) 3.60"], "structure_Å": "O1 0.00 0.00 1.50; H2 0.00 -0.86 1.96; Ir(s) 1.34 -0.02 -0.21; Ir(s) -1.33 -0.02 -0.21; C(l) -2.73 -2.42 1.84; C(l) 2.75 -2.42 1.84; C(l) -2.71 2.34 1.84"}, "run_times": ["a search for a fragment's layers with the learned potential PET-MAD (136 atoms): 3,047 s on 16 vCPUs (AMD EPYC).", "anneals by molecular dynamics, and relaxations with a learned potential, and not DFT (104 atoms): 102 s on one shared H100.", "relaxations with a learned potential, and not DFT, 2 runs (104 to 106 atoms): 1 s each on one shared H100.", "rev-vdW-DF2 relaxation of a slab in our DFT code, 10 runs (104 to 106 atoms): 62 to 226 s each on 16 vCPUs (AMD EPYC, Intel Xeon).", "rev-vdW-DF2 single point on a slab in our DFT code, with a search for lower electronic states, 3 runs (104 to 106 atoms): 61 to 556 s each on 16 vCPUs (AMD EPYC, Intel Xeon).", "a search for a fragment's poses with the learned potential PET-MAD (98 atoms): 75 s on 16 vCPUs (AMD EPYC).", "a search for a fragment's poses among spectators with the learned potential PET-MAD (106 atoms): 311 s on 16 vCPUs (AMD EPYC).", "r²SCAN+rVV10 single point on a slab in our DFT code, with a search for lower electronic states, 2 runs (104 to 106 atoms): 226 to 974 s each on 16 vCPUs (AMD EPYC, Intel Xeon).", "optB88-vdW single point on a slab in our DFT code, with a search for lower electronic states, 2 runs (104 to 106 atoms): 69 to 222 s each on 16 vCPUs (AMD EPYC).", "RPBE single point on a slab in our DFT code, with a search for lower electronic states, 2 runs (104 to 106 atoms): 55 to 63 s each on 16 vCPUs (AMD EPYC).", "rev-vdW-DF2 force constants of an adsorbate by finite differences in our DFT code (106 atoms): 602 s on 16 vCPUs (Intel Xeon)."]}